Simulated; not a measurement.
{"formula": "Ca2MgPd2Ga5", "space_group": "P4/mbm", "property": "electric field gradients and quadrupole couplings", "method": {"name": "r²SCAN", "program": "our DFT code", "known_error": "In our tests on 74 crystals, 83 quadrupole couplings of various elements lay typically 10% from the measured ones, and within 25% four times in five, though small ones can be far off."}, "notes": ["The gradients are for atoms at rest. Vzz is the tensor's principal value of largest size. A coupling is the size of eQVzz/h, for the isotope's tabulated quadrupole moment Q (Stone, IAEA, INDC(NDS)-0833, 2021). A site's number counts its element's sites in the structure's order.", "The gradient at Pd is what is left of large parts that cancel. In our repeats of gradients over 0.3 × 10²¹ V/m² that passed our other checks, our DFT code's and VASP's sizes differed by over a quarter at 3 of 36 sites of Pd and 12 of 55 of Pt."], "caution": "Some of these results are doubtful; see the notes after them.", "structure": {"cell": {"a": 9.565, "c": 4.131}, "sites": [["Ca", "4g", 0.1823, 0.6823, 0], ["Mg", "2a", 0, 0, 0], ["Pd", "4g", 0.3863, 0.8863, 0], ["Ga", "2c", 0, 0.5, 0.5], ["Ga", "8j", 0.0586, 0.2078, 0.5]], "relaxed_in": "r²SCAN", "starting_structure": "a calculated one from the Alexandria database"}, "values": {"sites": {"Ca": {"Vzz_1e21_V_per_m2": -3.75, "asymmetry": 0.32, "isotope": "43Ca", "quadrupole_coupling_size_MHz": 3.7, "highest_NQR_line_MHz": 0.784}, "Mg": {"Vzz_1e21_V_per_m2": -0.57, "asymmetry": 0.0, "isotope": "25Mg", "quadrupole_coupling_size_MHz": 2.76, "highest_NQR_line_MHz": 0.829}, "Pd": {"Vzz_1e21_V_per_m2": -0.78, "asymmetry": 0.25, "isotope": "105Pd", "quadrupole_coupling_size_MHz": 12.5, "highest_NQR_line_MHz": 3.7}, "Ga1": {"Vzz_1e21_V_per_m2": -11.7, "asymmetry": 0.41, "Vzz_axis": "along c", "isotope": "69Ga", "quadrupole_coupling_size_MHz": 48.2, "highest_NQR_line_MHz": 24.8}, "Ga2": {"Vzz_1e21_V_per_m2": -4.35, "asymmetry": 0.5, "Vzz_axis": "along c", "isotope": "69Ga", "quadrupole_coupling_size_MHz": 18.0, "highest_NQR_line_MHz": 9.34}}}, "ground_state": {"method": "r²SCAN", "program": "our DFT code", "energy_above_hull_meV_per_atom": 107, "magnetic_order": "none"}, "notes_on_the_results": {"notes": ["By Löwdin's projections, Ga1's p orbital along the axis of Vzz holds 0.93 electrons, and the two across it 0.67 each on average; Ga2's p orbital along the axis of Vzz holds 0.94 electrons, and the two across it 0.74 each on average. These counts move charge from anions to cations, so they compare only between sites with like neighbours, and to about 0.03 electron. In our tests such counts followed large changes of a gradient, but not always those of about 10%.", "At Ca, Mg and Pd, a coarser mesh of k-points may change the gradient by up to a quarter, or by 0.04 × 10²¹ V/m² where it is small."]}, "run_times": {"this_property": ["Our DFT code, r²SCAN single point with electric field gradients, 2 runs (20 atoms): 17 s (252 k-points) and 25 s (500 k-points) on 16 vCPUs (Intel Xeon).", "Our DFT code, r²SCAN single point (20 atoms, 252 k-points): 20 s on 16 vCPUs (Intel Xeon).", "Together these used 17 vCPU-minutes."]}}